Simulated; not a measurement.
{"title": "Ligand exchange on a hydrogen-ended face, on Ge(100)-(2×1), with one H on each dimer atom: MgCp₂ binds at Ge–H and loses Cp as CpH", "sort": "ligand exchange on a hydrogen-ended face", "process": "Steps of this sort occur in a precursor's half-cycle of atomic layer deposition. These molecules and this surface are one of many combinations that were calculated for comparison, and need not be a working process.", "equation": "Ge–H* + MgCp₂ → Ge–Mg(C₅H₅)* + CpH", "notation": "A star marks what is bound to the surface. Cp is cyclopentadienyl.", "surface": "Ge(100)-(2×1), with one H on each dimer atom", "molecules": ["MgCp₂, bis(cyclopentadienyl)magnesium", "CpH, cyclopentadiene"], "series": [{"series": "on several surfaces: MgCp₂ binds at X–H and loses Cp as CpH", "what_changes": "the surface", "here": "Ge(100)-(2×1), with one H on each dimer atom"}], "method": {"slab": "The slab was cut from the bulk crystal, with 7 atomic layers and an H-capped back. The lowest 2 layers and their H are held. The cell has r²SCAN+rVV10's own lattice constants. For this record DFT relaxed all but the 32 held atoms of the slab's 80 (Ge₅₆H₂₄), in a periodic cell of 11.31 by 11.31 Å at 90° (1.28 nm²) that is 30 Å high.", "dft": "Plane-wave PAW DFT in our DFT code, with a cutoff of 510 eV (around which the plane waves fade out), a 2×2 mesh of k-points shifted from Γ by 0.5 and 0.5 of a step, Gaussian smearing of 0.01 eV and a dipole correction. Each gas is one molecule in a box, at the same cutoff. Structures were converged on r²SCAN+rVV10's own forces, to 0.03 eV/Å unless a doubt says otherwise, by our optimiser, in which a learned potential only chooses the next point. Each energy is then a single point with a search for lower electronic states, magnetic ones included. The values in HSE06-D3(BJ), rev-vdW-DF2, RPBE and ωB97M-V are such single points on r²SCAN+rVV10's structures, and not those methods' own minima or saddles. RPBE has no dispersion term, so can put a state that dispersion binds, as it does a large adsorbed molecule, far too high.", "search": "Paths were searched with the potential PET-MAD (PET-MAD-S 1.6, learned from r²SCAN without spin), with D3(BJ) added. From 2 choices of reacting atoms it relaxed 224 poses with the bonds half made, tried to climb from 32 of them to saddles, and drove the bonds from 20 other starts, and found 50 paths, repeats included. A second learned potential made 152 further searches for saddles and relaxed 200 poses of the adsorbed gas. 8 of the lowest paths were then tried in DFT. The record gives one that runs downhill from the gas if there is one, and otherwise the lowest, preferring those without side reactions. Each saddle has a negative curvature in DFT, and was followed down on both sides. A lower path, or another reaction altogether, may exist. Any barrier between the gas and the path's start wasn't searched for in DFT.", "zero_point_terms": "They are harmonic, from the vibrations of 17 atoms at and around the reacting bonds, with all the others held. Each is for r²SCAN+rVV10's own states, and needn't suit a method whose value is between others. None is given for a value whose free molecule isn't wholly among those atoms.", "warnings": "The optimiser's points go through the program's interface for dynamics, which can warn of a trajectory's energy whenever the search jumps to an unrelated structure. A real change of electronic state at a given structure shows against its single point, and is then listed as a doubt."}, "known_errors": ["This sort of step hasn't been checked against measurements. Where 17 of our saddles' energies from the gas were set against experiments, mostly for small molecules on silicon and metals, r²SCAN+rVV10 was off by 0.38 eV on average (70% of their mean size), and too low in 16. On the same structures the error was 0.30 eV (55%) in rev-vdW-DF2, 0.28 eV (51%) in RPBE.", "In 97 random steps of this kind, searched with one potential, a second search with twice the tries found a path more than 0.1 eV lower, or one with no barrier, in 16, where barriers averaged 0.9 eV. Three slower ones hadn't ended, and neither search can find a mechanism that wasn't among its routes.", "On our structures, mostly of non-metals, VASP's single points repeated 133 of r²SCAN+rVV10's barriers to 0.008 eV on average (1% of their mean size), and 159 reaction energies to 0.012 eV (1%). A finer k-mesh moved such values by under 0.01 eV on average (under 1%), and by 0.17 eV at most.", "Energies are electronic ones, extrapolated to no smearing, with no zero-point, thermal or entropy terms and no spin–orbit coupling. They hold for this slab and coverage, and the slab's size wasn't varied for this case."], "reacting_bonds": {"site_and_mechanism": "at a GeH bonded to three Ge, with that group's own hydrogen", "bonds_to_form": ["H74–C92", "Mg81–Ge50"], "bonds_to_break": ["Ge50–H74"], "bonds_free_to_break_or_stay": ["Mg81–C92", "Mg81–C93", "Mg81–C94", "Mg81–C95", "Mg81–C96"]}, "outcome": "One saddle was found on the path.", "values": [{"quantity": "barrier", "definition": "The energy of the saddle less that of the path's start.", "eV": {"r²SCAN+rVV10": 1.04, "HSE06-D3(BJ)": 1.06, "rev-vdW-DF2": 0.93, "RPBE": 1.22, "ωB97M-V": 1.43}, "agreement": "The slab's 4 methods with dispersion span 0.50 eV, or 48% of r²SCAN+rVV10's value.", "zero_point_term_to_add_eV": {"r²SCAN+rVV10": -0.06}}, {"quantity": "saddle's energy from the gas", "definition": "The energy of the saddle less that of the reactants apart. It's negative where the saddle lies below the gas's level.", "eV": {"r²SCAN+rVV10": 0.55, "HSE06-D3(BJ)": 0.45, "rev-vdW-DF2": 0.51, "RPBE": 1.6, "ωB97M-V": 0.84}, "agreement": "The slab's 4 methods with dispersion agree on the sign, and span 0.39 eV, or 71% of r²SCAN+rVV10's value. RPBE, without dispersion, has the same sign as r²SCAN+rVV10."}, {"quantity": "reverse barrier", "definition": "The energy of the saddle less that of the path's end.", "eV": {"r²SCAN+rVV10": 0.62, "HSE06-D3(BJ)": 0.78, "rev-vdW-DF2": 0.68, "RPBE": 0.84, "ωB97M-V": 1.02}, "agreement": "The slab's 4 methods with dispersion span 0.40 eV, or 65% of r²SCAN+rVV10's value.", "zero_point_term_to_add_eV": {"r²SCAN+rVV10": -0.15}}, {"quantity": "largest rise", "definition": "Each method's own largest rise from one state to a later one, between the reactants and the products, among the states that it calculated. In r²SCAN+rVV10 it's from the path's start to the saddle.", "eV": {"r²SCAN+rVV10": 1.04, "HSE06-D3(BJ)": 1.06, "rev-vdW-DF2": 0.93, "RPBE": 1.6, "ωB97M-V": 1.43}, "agreement": "The slab's 4 methods with dispersion span 0.50 eV, or 48% of r²SCAN+rVV10's value.", "zero_point_term_to_add_eV": {"r²SCAN+rVV10": -0.06}}, {"quantity": "adsorption energy", "definition": "The energy of the path's start less that of the reactants apart. It's negative where the gas binds, before it reacts. Only places near the reacting sites were searched.", "eV": {"r²SCAN+rVV10": -0.48, "HSE06-D3(BJ)": -0.61, "rev-vdW-DF2": -0.42, "RPBE": 0.38, "ωB97M-V": -0.59}, "agreement": "The slab's 4 methods with dispersion agree on the sign, and span 0.19 eV, or 40% of r²SCAN+rVV10's value. RPBE, without dispersion, has the opposite sign to r²SCAN+rVV10."}, {"quantity": "reaction energy", "definition": "The energy of the products apart less that of the reactants apart. It's negative where the step releases energy. The surface after was relaxed from this path's end, and may not be in its lowest form.", "eV": {"r²SCAN+rVV10": 0.44, "HSE06-D3(BJ)": 0.2, "rev-vdW-DF2": 0.22, "RPBE": 0.28, "ωB97M-V": 0.36}, "agreement": "The slab's 4 methods with dispersion agree on the sign, and span 0.24 eV, or 55% of r²SCAN+rVV10's value. RPBE, without dispersion, has the same sign as r²SCAN+rVV10."}, {"quantity": "reaction energy before anything leaves", "definition": "The energy of the path's end less that of the reactants apart.", "eV": {"r²SCAN+rVV10": -0.07, "HSE06-D3(BJ)": -0.34, "rev-vdW-DF2": -0.17, "RPBE": 0.76, "ωB97M-V": -0.18}, "agreement": "The slab's 4 methods with dispersion agree on the sign, and span 0.27 eV. RPBE, without dispersion, has the opposite sign to r²SCAN+rVV10."}, {"quantity": "desorption energy of what leaves", "definition": "The energy of the products apart less that of the path's end. It includes the surface's relaxation afterwards, and no barrier to it was searched for.", "eV": {"r²SCAN+rVV10": 0.51, "HSE06-D3(BJ)": 0.54, "rev-vdW-DF2": 0.39, "RPBE": -0.48, "ωB97M-V": 0.53}, "agreement": "The slab's 4 methods with dispersion agree on the sign, and span 0.15 eV, or 29% of r²SCAN+rVV10's value. RPBE, without dispersion, has the opposite sign to r²SCAN+rVV10.", "zero_point_term_to_add_eV": {"r²SCAN+rVV10": -0.04}}], "rate_constants": {"about": "log₁₀ of rates in s⁻¹ over one saddle at one site, by harmonic transition-state theory. Each takes its method's energies, and r²SCAN+rVV10's quantum vibrations of the atoms that the zero-point terms cover, with those under 50 cm⁻¹ raised to that. The spread is that of the methods with dispersion. It isn't the whole error, since tunnelling, other paths, anharmonic motion and the other atoms' entropy are left out. None is given where a barrier is too low for the theory, or from a molecule that the method binds by under 3kT. They haven't been checked against measurements, and aren't rates of growth or etching.", "tables": [{"of": "From the path's start over the saddle. The molecule can desorb instead, so this doesn't rank gases by how readily they react.", "rates": [{"celsius": 100, "log10_per_second": {"r²SCAN+rVV10": -0.5, "HSE06-D3(BJ)": -0.8, "rev-vdW-DF2": 0.9, "RPBE": null, "ωB97M-V": -5.9}, "spread_in_decades": 6.8}, {"celsius": 200, "log10_per_second": {"r²SCAN+rVV10": 2.4, "HSE06-D3(BJ)": 2.1, "rev-vdW-DF2": 3.5, "RPBE": null, "ωB97M-V": -1.9}, "spread_in_decades": 5.4}, {"celsius": 300, "log10_per_second": {"r²SCAN+rVV10": 4.2, "HSE06-D3(BJ)": 4.0, "rev-vdW-DF2": 5.1, "RPBE": null, "ωB97M-V": 0.7}, "spread_in_decades": 4.4}, {"celsius": 400, "log10_per_second": {"r²SCAN+rVV10": 5.5, "HSE06-D3(BJ)": 5.4, "rev-vdW-DF2": 6.3, "RPBE": null, "ωB97M-V": 2.6}, "spread_in_decades": 3.7}]}, {"of": "Backwards from the path's end over the saddle. The molecule can desorb instead, so this doesn't rank gases by how readily they react.", "rates": [{"celsius": 100, "log10_per_second": {"r²SCAN+rVV10": 5.7, "HSE06-D3(BJ)": 3.6, "rev-vdW-DF2": 4.9, "RPBE": null, "ωB97M-V": 0.4}, "spread_in_decades": 5.3}, {"celsius": 200, "log10_per_second": {"r²SCAN+rVV10": 7.1, "HSE06-D3(BJ)": 5.4, "rev-vdW-DF2": 6.5, "RPBE": null, "ωB97M-V": 2.9}, "spread_in_decades": 4.2}, {"celsius": 300, "log10_per_second": {"r²SCAN+rVV10": 8.0, "HSE06-D3(BJ)": 6.6, "rev-vdW-DF2": 7.5, "RPBE": null, "ωB97M-V": 4.6}, "spread_in_decades": 3.4}, {"celsius": 400, "log10_per_second": {"r²SCAN+rVV10": 8.7, "HSE06-D3(BJ)": 7.5, "rev-vdW-DF2": 8.3, "RPBE": null, "ωB97M-V": 5.7}, "spread_in_decades": 3.0}]}]}, "notes": ["A separate search over sites and conformers found no product of this equation alone that lies more than 0.05 eV below this path's."], "states": {"about": "All of these are r²SCAN+rVV10's, unless a key names another method. An atom's number is its place in the cell, and a bonded neighbour is any atom within about 1.3 times the sum of the covalent radii, which at a saddle can be a mere contact. Energies count from the surface before the step, with any arriving gas far away. An imaginary wavenumber is from DFT's curvature along a direction that the optimiser's model gave, so its size is a lower limit. Stiff vibrations are the harmonic ones above 1300 cm⁻¹, of the atoms around the reacting bonds alone. Bader's charges are left out where their basins were doubtful, and on a slab with covalent bonds between like atoms, where their signs can mislead. Löwdin's are on another scale, and are too positive by the electrons that their orbitals miss, as their mean shows. A slab's gap and edges are those of the whole thin slab at its k-points, surface states and underside included, so they aren't the material's own. Those points omit Γ, so they can overstate even the slab's gap, and serve only to compare states. Where a molecule has no bound empty level, its LUMO is a state of its box. The dipole is the whole cell's, and is positive where its positive end is on top.", "in_order": [{"state": "the surface before the step", "is": "a minimum", "lengths_Å": {"Ge50–H74": 1.54}, "stiff_vibrations_per_cm": [2048, 2056], "bonded_neighbours_Å": {"Ge50": "H74 1.54, Ge42 2.45, Ge47 2.45, Ge53 2.50", "H74": "Ge50 1.54"}, "loewdin_charges_e": {"Ge50": 0.1, "H74": -0.02, "mean of all atoms": 0.03}, "gap_eV": {"r²SCAN+rVV10": 1.39, "HSE06-D3(BJ)": 1.79}, "band_edges_from_the_vacuum_eV": {"r²SCAN+rVV10": {"highest_filled": -4.93, "lowest_empty": -3.54}, "HSE06-D3(BJ)": {"highest_filled": -5.11, "lowest_empty": -3.32}}, "dipole_e_Å": -0.01}, {"state": "the arriving gas", "is": "a molecule of MgC₁₀H₁₀", "lengths_Å": {"Mg81–C92": 2.32, "Mg81–C93": 2.32, "Mg81–C94": 2.32, "Mg81–C95": 2.32, "Mg81–C96": 2.32}, "bonded_neighbours_Å": {"Mg81": "10 C at 2.32 to 2.32", "C92": "H97 1.08, C93 1.42, C96 1.42, Mg81 2.32", "C93": "H98 1.08, C92 1.42, C94 1.42, Mg81 2.32", "C94": "H99 1.08, C95 1.42, C93 1.42, Mg81 2.32", "C95": "H100 1.08, C96 1.42, C94 1.42, Mg81 2.32", "C96": "H101 1.08, C95 1.42, C92 1.42, Mg81 2.32"}, "loewdin_charges_e": {"Mg81": 1.8, "C92": -0.3, "C93": -0.3, "C94": -0.3, "C95": -0.3, "C96": -0.3, "mean of all atoms": 0.04}, "homo_lumo_gap_eV": {"r²SCAN+rVV10": 5.27, "HSE06-D3(BJ)": 5.42}}, {"state": "the path's start", "is": "a minimum", "energy_eV": -0.48, "lengths_Å": {"H74–C92": 3.03, "Mg81–Ge50": 4.54, "Ge50–H74": 1.54, "Mg81–C92": 2.33, "Mg81–C93": 2.33, "Mg81–C94": 2.34, "Mg81–C95": 2.33, "Mg81–C96": 2.32}, "bonded_neighbours_Å": {"Ge50": "H74 1.54, Ge42 2.44, Ge47 2.45, Ge53 2.50", "H74": "Ge50 1.54", "Mg81": "10 C at 2.32 to 2.34", "C92": "H97 1.08, C93 1.42, C96 1.42, Mg81 2.33", "C93": "H98 1.08, C92 1.42, C94 1.42, Mg81 2.33", "C94": "H99 1.08, C95 1.42, C93 1.42, Mg81 2.34", "C95": "H100 1.08, C94 1.42, C96 1.42, Mg81 2.33", "C96": "H101 1.08, C95 1.42, C92 1.42, Mg81 2.32"}, "loewdin_charges_e": {"Ge50": 0.08, "H74": -0.04, "Mg81": 1.79, "C92": -0.29, "C93": -0.29, "C94": -0.29, "C95": -0.29, "C96": -0.29, "mean of all atoms": 0.03}, "gap_eV": {"r²SCAN+rVV10": 1.39, "HSE06-D3(BJ)": 1.79}, "dipole_e_Å": 0.09}, {"state": "the saddle", "is": "a saddle", "energy_eV": 0.55, "lengths_Å": {"H74–C92": 1.44, "Mg81–Ge50": 2.98, "Ge50–H74": 1.83, "Mg81–C92": 2.7, "Mg81–C93": 2.61, "Mg81–C94": 2.38, "Mg81–C95": 2.39, "Mg81–C96": 2.64}, "angles_deg": {"Ge50–H74–C92": 159, "Mg81–C92–H74": 50, "H74–Ge50–Mg81": 44, "C92–Mg81–Ge50": 69, "C93–Mg81–Ge50": 92, "C94–Mg81–Ge50": 121, "C95–Mg81–Ge50": 113, "C96–Mg81–Ge50": 81}, "imaginary_wavenumber_per_cm": 760, "bonded_neighbours_Å": {"Ge50": "H74 1.83, Ge47 2.49, Ge42 2.49, Ge53 2.51, Mg81 2.98", "H74": "Ge50 1.83, Mg81 2.10", "Mg81": "H74 2.10, 10 C at 2.31 to 2.70, Ge50 2.98", "C92": "H97 1.08, C93 1.44, C96 1.44, Mg81 2.70", "C93": "H98 1.08, C94 1.39, C92 1.44, Mg81 2.61", "C94": "H99 1.08, C93 1.39, C95 1.44, Mg81 2.38", "C95": "H100 1.08, C96 1.39, C94 1.44, Mg81 2.39", "C96": "H101 1.08, C95 1.39, C92 1.44, Mg81 2.64"}, "loewdin_charges_e": {"Ge50": -0.2, "H74": 0.05, "Mg81": 1.7, "C92": -0.24, "C93": -0.21, "C94": -0.25, "C95": -0.26, "C96": -0.19, "mean of all atoms": 0.03}, "gap_eV": {"r²SCAN+rVV10": 1.36, "HSE06-D3(BJ)": 1.76}, "dipole_e_Å": 0.25}, {"state": "the path's end", "is": "a minimum", "energy_eV": -0.07, "lengths_Å": {"H74–C92": 1.1, "Mg81–Ge50": 2.63, "Ge50–H74": 3.16, "Mg81–C92": 3.25, "Mg81–C93": 3.62, "Mg81–C94": 3.34, "Mg81–C95": 2.67, "Mg81–C96": 2.54}, "bonded_neighbours_Å": {"Ge50": "Ge47 2.48, Ge42 2.48, Ge53 2.51, Mg81 2.63", "H74": "C92 1.10", "Mg81": "C86 2.33, C85 2.34, C82 2.34, C83 2.34, C84 2.35, C96 2.54, C95 2.67, Ge50 2.63", "C92": "H74 1.10, H97 1.10, C93 1.49, C96 1.50", "C93": "H98 1.08, C94 1.35, C92 1.49", "C94": "H99 1.08, C93 1.35, C95 1.46", "C95": "H100 1.08, C96 1.36, C94 1.46, Mg81 2.67", "C96": "H101 1.08, C95 1.36, C92 1.50, Mg81 2.54"}, "loewdin_charges_e": {"Ge50": -0.42, "H74": 0.21, "Mg81": 1.59, "C92": -0.27, "C93": -0.11, "C94": -0.15, "C95": -0.17, "C96": -0.2, "mean of all atoms": 0.03}, "gap_eV": {"r²SCAN+rVV10": 1.35, "HSE06-D3(BJ)": 1.75}, "dipole_e_Å": 0.44}, {"state": "the surface after the step", "is": "a minimum", "lengths_Å": {"Mg81–Ge50": 2.56}, "stiff_vibrations_per_cm": [2022], "bonded_neighbours_Å": {"Ge50": "Ge42 2.46, Ge47 2.46, Ge53 2.52, Mg81 2.56", "Mg81": "C86 2.30, C85 2.30, C82 2.30, C84 2.30, C83 2.30, Ge50 2.56"}, "loewdin_charges_e": {"Ge50": -0.46, "Mg81": 1.53, "mean of all atoms": 0.03}, "gap_eV": {"r²SCAN+rVV10": 1.37, "HSE06-D3(BJ)": 1.76}, "band_edges_from_the_vacuum_eV": {"r²SCAN+rVV10": {"highest_filled": -4.61, "lowest_empty": -3.24}, "HSE06-D3(BJ)": {"highest_filled": -4.81, "lowest_empty": -3.04}}, "dipole_e_Å": 0.21}, {"state": "the leaving gas", "is": "a molecule of C₅H₆", "lengths_Å": {"H74–C92": 1.1}, "bonded_neighbours_Å": {"H74": "C92 1.10", "C92": "H97 1.10, H74 1.10, C93 1.50, C96 1.50", "C93": "H98 1.08, C94 1.35, C92 1.50", "C94": "H99 1.08, C93 1.35, C95 1.46", "C95": "H100 1.08, C96 1.35, C94 1.46", "C96": "H101 1.08, C95 1.35, C92 1.50"}, "loewdin_charges_e": {"H74": 0.23, "C92": -0.28, "C93": -0.14, "C94": -0.14, "C95": -0.14, "C96": -0.14, "mean of all atoms": 0.04}, "homo_lumo_gap_eV": {"r²SCAN+rVV10": 4.15, "HSE06-D3(BJ)": 5.0}}]}, "structures": {"about": "Positions in Å of the reacting groups and the atoms that hold them, with the vacuum along +z. The slab is periodic in its plane, so two bonded atoms may be printed a cell apart. The minima and saddles are r²SCAN+rVV10's.", "the path's start": "Ge42 7.15 6.99 13.99; Ge47 9.98 9.81 14.01; Ge50 9.01 7.94 15.25; Ge53 10.78 6.17 15.26; H74 8.62 8.30 16.70; Mg81 9.73 10.02 19.22; C82 11.44 9.32 20.64; C83 11.98 9.42 19.33; C84 11.31 8.47 18.51; C85 10.37 7.79 19.31; C86 10.45 8.31 20.63; H87 11.75 9.90 21.50; H88 12.77 10.09 19.02; H89 11.51 8.29 17.46; H90 9.71 7.00 18.98; H91 9.86 7.99 21.47; C92 7.59 10.53 18.47; C93 7.70 11.02 19.80; C94 8.70 12.03 19.82; C95 9.20 12.17 18.50; C96 8.52 11.25 17.67; H97 6.92 9.76 18.13; H98 7.12 10.68 20.64; H99 9.01 12.59 20.68; H100 9.96 12.87 18.19; H101 8.67 11.12 16.60", "the saddle": "Ge42 7.22 7.01 14.04; Ge47 9.96 9.76 14.05; Ge50 9.08 7.90 15.44; Ge53 10.82 6.10 15.23; H74 7.96 8.67 16.67; Mg81 9.31 8.75 18.29; C82 10.63 8.91 20.28; C83 11.48 9.07 19.16; C84 11.44 7.87 18.41; C85 10.56 6.97 19.07; C86 10.07 7.62 20.23; H87 10.44 9.66 21.04; H88 12.07 9.95 18.92; H89 12.02 7.66 17.52; H90 10.35 5.96 18.77; H91 9.38 7.20 20.95; C92 6.96 9.53 17.21; C93 6.72 8.98 18.52; C94 7.45 9.71 19.44; C95 8.12 10.78 18.74; C96 7.77 10.71 17.40; H97 6.29 9.38 16.37; H98 6.11 8.11 18.73; H99 7.51 9.53 20.51; H100 8.76 11.53 19.20; H101 8.12 11.36 16.61", "the path's end": "Ge42 7.22 7.02 14.06; Ge47 9.95 9.74 14.03; Ge50 9.03 7.95 15.48; Ge53 10.79 6.17 15.23; H74 6.18 7.86 16.84; Mg81 9.06 8.46 18.06; C82 9.81 8.83 20.25; C83 10.90 9.07 19.38; C84 11.23 7.85 18.74; C85 10.33 6.86 19.20; C86 9.45 7.46 20.13; H87 9.35 9.55 20.90; H88 11.42 10.01 19.25; H89 12.02 7.71 18.01; H90 10.32 5.82 18.89; H91 8.67 6.96 20.68; C92 5.88 8.71 17.47; C93 5.53 8.32 18.87; C94 6.24 9.08 19.73; C95 7.08 10.00 18.98; C96 6.92 9.77 17.65; H97 5.00 9.14 16.96; H98 4.82 7.55 19.12; H99 6.19 9.04 20.81; H100 7.70 10.77 19.41; H101 7.34 10.35 16.84"}, "run_times": ["search for the step's paths with the learned potential PET-MAD and D3(BJ) (101 atoms): 1,877 s on 16 vCPUs (AMD EPYC).", "first guesses at the step's saddles with the learned potential PET-MAD and D3(BJ) (101 atoms): 282 s on 16 vCPUs (Intel Xeon).", "searches for saddles and their ends with a learned potential, and not DFT, 3 runs (101 atoms): 7 to 46 s each on one shared H100.", "turning groups about their bonds, with no energies: 2 s on 4 vCPUs (Intel Xeon).", "relaxations with a learned potential, and not DFT, 2 runs (90 to 101 atoms): 30 to 36 s each on one shared H100.", "checks of the proposed structures with the learned potential PET-MAD and D3(BJ), 2 runs (101 atoms): 49 to 115 s each on 8 vCPUs (Intel Xeon).", "r²SCAN+rVV10 relaxation in our DFT code, with the learned potential PET-MAD choosing the steps, 9 runs (80 to 101 atoms): 62 to 417 s each on 16 vCPUs (AMD EPYC, Intel Xeon).", "r²SCAN+rVV10 single point in our DFT code, with a search for lower electronic states, 12 runs (80 to 101 atoms): 123 to 505 s each on 16 vCPUs (AMD EPYC, Intel Xeon).", "r²SCAN+rVV10 relaxation of a molecule in our DFT code, with the learned potential PET-MAD choosing the steps, 3 runs (11 to 21 atoms): 17 to 69 s each on 8 vCPUs (AMD EPYC, Intel Xeon).", "r²SCAN+rVV10 single point of a molecule in our DFT code, with a search for lower electronic states, 3 runs (11 to 21 atoms): 32 to 54 s each on 8 vCPUs (AMD EPYC, AMD EPYC 9755).", "r²SCAN+rVV10 search for saddles and their ends in our DFT code, with the learned potential PET-MAD choosing the steps (101 atoms): 2,673 s on 16 vCPUs (AMD EPYC).", "search for the lowest product with the learned potential PET-MAD and D3(BJ) (101 atoms): 410 s on 16 vCPUs (AMD EPYC).", "rev-vdW-DF2 single point of a molecule in our DFT code, with a search for lower electronic states, 2 runs (11 to 21 atoms): 42 to 55 s each on 8 vCPUs (AMD EPYC, Intel Xeon).", "RPBE single point of a molecule in our DFT code, with a search for lower electronic states, 2 runs (11 to 21 atoms): 18 to 27 s each on 8 vCPUs (AMD EPYC, Intel Xeon).", "HSE06-D3(BJ) single point of a molecule in our DFT code, with a search for lower electronic states (21 atoms): 9 s on one H200.", "ωB97M-V single point of a molecule in our DFT code, with a search for lower electronic states (21 atoms): 17 s on one H200.", "HSE06-D3(BJ) single point of a molecule in our DFT code, with a search for lower electronic states (11 atoms): 37 s on 8 vCPUs (Intel Xeon).", "ωB97M-V single point of a molecule in our DFT code, with a search for lower electronic states (11 atoms): 91 s on 8 vCPUs (AMD EPYC 9755).", "rev-vdW-DF2 single point in our DFT code, with a search for lower electronic states (80 atoms): 116 s on 16 vCPUs (Intel Xeon).", "RPBE single point in our DFT code, with a search for lower electronic states (80 atoms): 105 s on 16 vCPUs (AMD EPYC).", "HSE06-D3(BJ) single point in our DFT code, with a search for lower electronic states (80 atoms): 20 s on one H200.", "ωB97M-V single point in our DFT code, with a search for lower electronic states (80 atoms): 57 s on one H100.", "rev-vdW-DF2 single points on 4 structures in our DFT code, with a search for lower electronic states (101 atoms): 652 s on 16 vCPUs (Intel Xeon 6975P-C).", "RPBE single points on 4 structures in our DFT code, with a search for lower electronic states (101 atoms): 508 s on 16 vCPUs (Intel Xeon 6975P-C).", "HSE06-D3(BJ) single points on 4 structures in our DFT code, with a search for lower electronic states (101 atoms): 132 s on one H100.", "ωB97M-V single points on 4 structures in our DFT code, with a search for lower electronic states (101 atoms): 287 s on one H100.", "r²SCAN+rVV10 force constants by finite differences in our DFT code, 5 runs (80 to 101 atoms): 702 to 3,127 s each on 16 vCPUs (AMD EPYC, AMD EPYC 9755, Intel Xeon, Intel Xeon 6975P-C).", "r²SCAN+rVV10 force constants by finite differences in our DFT code, 2 runs (11 to 21 atoms): 346 to 420 s each on 8 vCPUs (AMD EPYC, Intel Xeon)."]}